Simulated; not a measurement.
{"formula": "Ni3Al", "space_group": "Pmmn", "property": "electric field gradients and quadrupole couplings", "method": {"name": "r²SCAN", "program": "our DFT code", "known_error": "In our tests on 74 crystals, none a known magnet or with a U, 83 quadrupole couplings lay typically 10% from the measured ones, but small ones can be far off, and in four salts with nearly degenerate d orbitals Fe's Mössbauer splittings were mostly 1.6 to 3 times too large."}, "notes": ["The gradients are for atoms at rest. Vzz is the tensor's principal value of largest size. A coupling is the size of eQVzz/h, for the isotope's tabulated quadrupole moment Q (Stone, IAEA, INDC(NDS)-0833, 2021). A site's number counts its element's sites in the structure's order.", "The gradients are those of the magnetic state, whose order, uneven filling of the orbitals or slight distortion can give a site a gradient or an asymmetry that the structure's symmetry forbids. Where it makes a site's atoms differ, the largest is given. An NQR line leaves out the hyperfine field of that order, which would split it."], "caution": "Some of these results are doubtful; see the notes after them.", "structure": {"origin_choice": 2, "cell": {"a": 4.049, "b": 5.065, "c": 4.295}, "sites": [["Ni", "2a", 0.25, 0.25, 0.1826], ["Ni", "4e", 0.25, 0.5032, 0.6723], ["Al", "2b", 0.25, 0.75, 0.1725]], "relaxed_in": "r²SCAN", "starting_structure": "a calculated one from the Alexandria database"}, "values": {"sites": {"Ni1": {"Vzz_1e21_V_per_m2": -1.81, "asymmetry": 0.74, "isotope": "61Ni", "quadrupole_coupling_size_MHz": 7.08, "highest_NQR_line_MHz": 3.85}, "Ni2": {"Vzz_1e21_V_per_m2": -1.3, "asymmetry": 0.67, "isotope": "61Ni", "quadrupole_coupling_size_MHz": 5.09, "highest_NQR_line_MHz": 2.73}, "Al": {"Vzz_1e21_V_per_m2": -0.21, "asymmetry": 0.41, "Vzz_axis": "along c", "isotope": "27Al", "quadrupole_coupling_size_MHz": 0.739, "highest_NQR_line_MHz": 0.215}}}, "ground_state": {"method": "r²SCAN", "program": "our DFT code", "energy_above_hull_meV_per_atom": 46, "magnetic_order": "antiferromagnetic", "kind_of_order_is_decided_in_this_method": false}, "notes_on_the_results": {"notes": ["By Löwdin's projections, Al's p orbital along the axis of Vzz holds 0.90 electrons, and the two across it 0.88 each on average. These counts move charge from anions to cations, so they compare only between sites with like neighbours, and to about 0.03 electron. In our tests an imbalance of under 0.2 electron followed the gradient poorly.", "The gradient at Ni1 and Ni2 is less sure than the known error says. In our repeats of gradients over 0.3 × 10²¹ V/m² that passed our other checks, our DFT code's and VASP's sizes differed by over a quarter at 17 of 48 sites of Ni and 12 of 44 of Ir, against 4% of all others.", "At Ni1 and Ni2, a coarser mesh of k-points may change the gradient by up to a quarter, or by 0.04 × 10²¹ V/m² where it is small.", "The remaining notes are on the crystal's structure and ground state.", "The crystal lies 46 meV per atom above another structure of this formula, one from the Materials Project in space group Pm-3m.", "The magnetic order is undecided, since the lowest states are too close to rank with confidence. DFT often gives a metal weak moments that the real one lacks, so this one's may not be real."]}, "run_times": {"this_property": ["Our DFT code, r²SCAN single point with electric field gradients, 2 runs (16 atoms, spin-polarised): 34 s (504 k-points) and 48 s (1,080 k-points) on 16 vCPUs.", "Our DFT code, r²SCAN single point (16 atoms, 504 k-points, spin-polarised): 41 s on 16 vCPUs (AMD EPYC).", "Together these used 33 vCPU-minutes."]}}